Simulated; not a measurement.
{"formula": "Fe2Pd8Ge", "space_group": "C2/m", "property": "band gap", "method": {"name": "HSE06, without phonons or spin–orbit coupling", "program": "dft", "known_error": "In our tests HSE06 closed several narrow gaps, of up to 0.3 eV, and an optical one of 0.75 eV. A zero can also be false where the real crystal has a lower symmetry."}, "notes": ["The remaining notes are on the crystal's structure and ground state.", "r²SCAN puts the magnetic metals Cr, Fe and Co too low in energy beside many of their compounds, so one that has been made can seem unstable, most of all where that element is among its competing phases.", "r²SCAN can give a metal moments that are too large, or that the real one lacks, and can choose the wrong order."], "structure": {"cell": {"a": 13.766, "b": 4.017, "c": 5.966, "beta": 103.72}, "sites": [["Fe", "4i", 0.2819, 0, 0.346], ["Pd", "4i", 0.0973, 0, 0.4622], ["Pd", "4i", 0.175, 0, 0.9273], ["Pd", "4i", 0.3424, 0, 0.7778], ["Pd", "4i", 0.4608, 0, 0.248], ["Ge", "2a", 0, 0, 0]], "relaxed_in": "r²SCAN", "starting_structure": "a calculated one from the Alexandria database"}, "values": {"band_gap_eV": 0.0}, "ground_state": {"method": "r²SCAN", "program": "dft", "energy_above_hull_meV_per_atom": 44, "band_gap_eV": 0.0, "magnetic_order": "ferromagnetic"}, "notes_on_the_results": {"notes": ["Neither spin has a gap at the Fermi level in HSE06."]}, "run_times": {"this_property": ["HSE06 single point with band energies (11 atoms, 135 k-points, bands at 16 k-points, spin-polarised): 2.5 min on 16 vCPUs (Intel Xeon).", "HSE06 single point (11 atoms, 135 k-points, spin-polarised): 96 s on 16 vCPUs (AMD EPYC).", "Together these used 65 vCPU-minutes."]}}